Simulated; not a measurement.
{"formula": "SrAg2SiS4", "space_group": "I222", "property": "Pockels effect", "method": {"name": "r²SCAN perturbation theory for χ⁽²⁾, the Raman tensors, the Born charges and the vibrations at Γ, in a clamped cell at 0 K and at low optical frequency", "program": "The DFT code, with our own scripts for combining those by Veithen, Gonze and Ghosez's formula", "known_error": "In our tests on three crystals whose gaps in r²SCAN are under 1.5 eV, CdSe's r was 0.9 times the measured one, GaAs's 1.4 times, and CuCl's had the wrong sign."}, "notes": ["r is in Voigt's notation, with x, y and z along a, b and c. Symmetry gives the entries that aren't listed, and all change sign in the inverted crystal.", "Each largest value is over all polarisations of the light and directions of the field. The field's sense, which isn't given, is the one that makes r positive, and its parts' signs follow that.", "A field E changes the refractive index n by −n³rE/2.", "The remaining notes are on the crystal's structure and ground state.", "r²SCAN puts Cu's and Ag's filled d levels too high, so such a compound's gap is typically 0.6 to 1.1 eV too narrow, and can close."], "structure": {"cell": {"a": 6.747, "b": 6.841, "c": 7.626}, "sites": [["Ag", "4i", 0, 0, 0.2966], ["Sr", "2b", 0.5, 0, 0], ["Si", "2d", 0, 0.5, 0], ["S", "8k", 0.1827, 0.3164, 0.8422]], "relaxed_in": "r²SCAN", "starting_structure": "a calculated one, made by putting other elements into a structure from the Materials Project or the Crystallography Open Database and relaxing it with the learned potential PET-OMat"}, "values": {"largest_r_pm_per_V": 2.75, "largest_n3r_pm_per_V": 37.0, "largest_n3r_over_the_permittivity_along_the_field_pm_per_V": 2.61, "of_the_largest_r": {"light_polarised": "at θ = 45° from z and φ = 0° from x", "field": "along b", "electrons_part_pm_per_V": 0.35, "ions_part_pm_per_V": 2.4, "clamped_permittivity_along_the_field": 14.7, "vibrations_that_give_most": [{"frequency_cm-1": 91, "part_pm_per_V": 1.01, "kinetic_energy": "53% on Ag, 22% on Sr and 21% on S"}, {"frequency_cm-1": 104, "part_pm_per_V": 0.59, "kinetic_energy": "41% on Ag, 26% on S and 24% on Sr"}, {"frequency_cm-1": 60, "part_pm_per_V": 0.39, "kinetic_energy": "40% on Ag, 33% on Sr and 25% on S"}]}, "of_the_largest_n3r_over_the_permittivity": {"light_polarised": "at θ = 54° from z and φ = 31° from x", "field": "at θ = 55° from z and φ = 60° from x", "refractive_index": 2.395, "r_pm_per_V": 2.43, "electrons_part_pm_per_V": 0.38, "ions_part_pm_per_V": 2.05, "clamped_permittivity_along_the_field": 12.8, "vibrations_that_give_most": [{"frequency_cm-1": 91, "part_pm_per_V": 0.59, "kinetic_energy": "53% on Ag, 22% on Sr and 21% on S"}, {"frequency_cm-1": 70, "part_pm_per_V": 0.34, "kinetic_energy": "71% on Ag and 18% on Sr"}]}, "r_pm_per_V": {"r52": -2.75, "r41": -1.73, "r63": -1.47}, "electrons_parts_pm_per_V": {"r52": -0.35, "r41": -0.37, "r63": -0.31}, "ions_parts_pm_per_V": {"r52": -2.4, "r41": -1.36, "r63": -1.16}, "refractive_indices_for_light_polarised": {"along a": 2.485, "along b": 2.423, "along c": 2.272}}, "ground_state": {"method": "r²SCAN", "program": "dft", "energy_above_hull_meV_per_atom": 0, "magnetic_order": "none"}, "notes_on_the_results": {"notes": ["The electrons' response keeps r²SCAN's own gap, which is about 1.1 eV on its k-mesh, though a mesh can miss the band edges. The cell is clamped, as above its acoustic resonances, so the part that a piezoelectric strain adds is left out.", "The product n³r is largest for about the same light and field as r."]}, "run_times": {"this_property": ["r²SCAN DFPT Raman tensors and χ⁽²⁾ with their ground state (8 atoms, 4×4×4 k-mesh, 6×6×6 k-mesh for the density and further k-points of its own for the field's response): 1.8 min on 16 vCPUs (AMD EPYC).", "r²SCAN DFPT Γ-point phonons, permittivity and Born charges with their ground state (8 atoms, 96 k-points, further k-points of its own for the field's response): 96 s on 4 vCPUs (Intel Xeon Platinum 8488C).", "Together these used 35 vCPU-minutes."]}}